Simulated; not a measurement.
{"material": "amorphous Al₀.₈B₀.₂O₁.₅ on monolayer MoS₂", "family": "amorphous insulators on monolayer channels", "design": {"channel": "MoS2", "host": "Al", "guest": "B", "share": 0.2, "nitrogen": 0}, "what": "one periodic stack of amorphous Al₀.₈B₀.₂O₁.₅ and monolayer MoS₂, with two interfaces", "formula": "Al45Mo12B11H8O88S24", "method": "A stack is periodic, with one perfect trigonal prismatic sheet of 12 formula units between the two faces of a film of the insulator. The film was melted and quenched alone by the learned potential PET-MAD, with every mass set to 25 u, and four hydrogens on each face, which extra anions balance (two H₂O in an oxide). Restraints kept it within 21 Å, the anions apart, and each hydrogen on an anion near its face. That potential, with D3's dispersion, laid the sheet on the film and set the stack's height. Then r²SCAN+rVV10 relaxed its atoms for up to about eight steps at Γ, and r²SCAN at one other k-point lined up the sheet and the film's middle by the potentials at their atoms. The insulator's edges are medians over 6 cells of the glass alone, which PET-MAD quenched and r²SCAN relaxed. They are from PBE0 with 1/ε∞ of exact exchange, in one snapshot of PET-MAD's zero-point and 300 K vibrations. The sheet is cut from the 2H crystal, as r²SCAN+rVV10 relaxes that. Its edges are the free sheet's in HSE06, each moved as spin–orbit coupling moves r²SCAN's. The code is our DFT code, but for the crystal, the spin–orbit shifts and the glass's ε∞, which are VASP's.", "check_against_measurements": {"summary": "This method failed its check, against 20 barriers for holes by photoemission on MoS₂ and WS₂ of one or more layers. A change of insulator was 1.31 eV off (root mean square), where 0.5 was allowed and predicting no change gives 1.28. The values were 1.0 eV off, and the worst, one each of TiO₂ and ZnO, 2.5 eV. Three changes of channel on silica were 0.95 eV off, against 0.57. Six conduction edges by internal photoemission were from 0.4 eV too low to 1.4 eV too high. These figures are from before hydrogen was tethered to the anions in the melt. The channel's gap, which the barrier for electrons subtracts, is unchecked, as are the density, the permittivity and the bonds.", "properties": {}}, "caveats": ["The barriers rest on the dipoles of the film's faces, which the potential and the assumed amount of hydrogen set, and the standard errors leave that out. The potential feels no long-range field, and nothing keeps a film unpolarised. So a stack's barriers are for the film's middle, between faces whose own can differ by 2 eV. An insulator that is grown on a sheet may meet it quite differently, and its screening of the sheet's gap isn't included.", "A stack has a gap if r²SCAN gives it over 0.3 eV at its one k-point. The others are averaged in, and the mean is unsound if they are the majority.", "By our own rule, a cell is partly crystallised if its cations' strongest Bragg peak is over half a perfect crystal's. Glassy ones have 0.15 to 0.4 of it, and some lie between.", "The hybrid's gaps of these glasses can miss those of real films by about 2 eV either way. Silica's is 9.9 eV against a measured 8.9 (Afanas'ev and Stesmans, 2000).", "The quick quench leaves defects in some films, such as molecules of water, or silicon with under four anions."], "against_photoemission": "This very pair wasn't compared. In the check's Al₂O₃ on monolayer MoS₂, the insulator's conduction edge over the channel's valence edge is 0.31 eV above one group's measured value, and the barrier for holes is 0.61 eV below one group's measured value. In the check's Al₂O₃ on multilayer MoS₂, the barrier for holes is within 0.1 eV of the median of 2 series of measurements (whose values span 0.0 eV). This design may miss by another amount.", "this_stack": {"electron_barrier_ev": 1.976, "hole_barrier_ev": 3.616, "r2scan_gap_at_one_k_point_ev": 2.107}, "mean_of_all_stacks": {"electron_barrier_ev": 2.609, "hole_barrier_ev": 2.985, "percent_with_a_gap": 100.0}, "partly_crystallised": false, "strongest_bragg_peak_of_the_cations": 0.227, "closest_pair_across_without_hydrogen": {"atoms": "S–O", "angstrom": 3.01}, "hydrogens_on_no_anion": 0, "oxygens_with_two_or_more_hydrogens": 0, "quench_ps": 14.4, "structure_from_learned_potential": {"lattice_angstrom": [[11.0, 0.0, 0.0], [-5.5, 9.526, 0.0], [0.0, 0.0, 25.314]], "sites_fractional": [["Mo", 0.1754, 0.6932, 0.0509], ["S", 0.8423, 0.3603, 0.9885], ["S", 0.8404, 0.3598, 0.1111], ["Mo", 0.3421, 0.0288, 0.0509], ["S", 0.0096, 0.6937, 0.9891], ["S", 0.0082, 0.6928, 0.112], ["Mo", 0.1745, 0.1928, 0.0504], ["S", 0.8413, 0.8589, 0.9899], ["S", 0.8419, 0.8597, 0.1124], ["Mo", 0.3411, 0.5252, 0.0508], ["S", 0.0081, 0.1926, 0.9889], ["S", 0.0088, 0.1931, 0.1121], ["Mo", 0.5096, 0.8609, 0.0508], ["S", 0.1743, 0.5259, 0.9898], ["S", 0.1746, 0.5259, 0.1122], ["Mo", 0.5083, 0.3604, 0.0503], ["S", 0.1749, 0.027, 0.989], ["S", 0.1747, 0.0275, 0.1121], ["Mo", 0.6753, 0.6923, 0.051], ["S", 0.3411, 0.3594, 0.9891], ["S", 0.3411, 0.3587, 0.112], ["Mo", 0.8421, 0.0265, 0.0508], ["S", 0.5088, 0.6928, 0.9898], ["S", 0.5082, 0.6931, 0.112], ["Mo", 0.6753, 0.1936, 0.0497], ["S", 0.3426, 0.863, 0.9904], ["S", 0.3425, 0.8612, 0.1122], ["Mo", 0.8409, 0.5263, 0.05], ["S", 0.5084, 0.1943, 0.9887], ["S", 0.5109, 0.1957, 0.111], ["Mo", 0.0088, 0.8601, 0.0507], ["S", 0.6743, 0.5266, 0.989], ["S", 0.675, 0.5262, 0.112], ["Mo", 0.0077, 0.3586, 0.0506], ["S", 0.6759, 0.0264, 0.989], ["S", 0.6754, 0.0281, 0.1118], ["Al", 0.6241, 0.1638, 0.825], ["O", 0.2045, 0.8942, 0.8586], ["Al", 0.3226, 0.0522, 0.2774], ["Al", 0.8458, 0.1207, 0.3493], ["O", 0.4693, 0.0654, 0.3137], ["Al", 0.7831, 0.3581, 0.5734], ["O", 0.6623, 0.4431, 0.7162], ["O", 0.3698, 0.8686, 0.7046], ["Al", 0.4773, 0.0847, 0.384], ["Al", 0.5834, 0.4569, 0.655], ["O", 0.9657, 0.1833, 0.5057], ["O", 0.1963, 0.8526, 0.4425], ["O", 0.1079, 0.4452, 0.3243], ["O", 0.9043, 0.6006, 0.6939], ["O", 0.5261, 0.711, 0.413], ["O", 0.5461, 0.058, 0.6401], ["Al", 0.4825, 0.2543, 0.5773], ["O", 0.6636, 0.8736, 0.4822], ["O", 0.966, 0.7653, 0.7917], ["Al", 0.6424, 0.7929, 0.5549], ["O", 0.7107, 0.108, 0.4604], ["O", 0.3424, 0.6016, 0.6988], ["O", 0.9847, 0.3527, 0.2141], ["Al", 0.1842, 0.1871, 0.6216], ["O", 0.271, 0.172, 0.3037], ["O", 0.0636, 0.0045, 0.3889], ["O", 0.2132, 0.0914, 0.6749], ["O", 0.6856, 0.9733, 0.3573], ["B", 0.2304, 0.568, 0.4571], ["Al", 0.0093, 0.2789, 0.7118], ["O", 0.1431, 0.9251, 0.2946], ["O", 0.7496, 0.9228, 0.8027], ["O", 0.2932, 0.1137, 0.5776], ["O", 0.1038, 0.9419, 0.4994], ["O", 0.1234, 0.3308, 0.7679], ["Al", 0.2202, 0.5652, 0.8459], ["Al", 0.5788, 0.4868, 0.4951], ["Al", 0.1813, 0.0366, 0.4379], ["O", 0.8628, 0.3864, 0.4983], ["O", 0.6347, 0.2498, 0.3749], ["O", 0.3237, 0.7164, 0.8902], ["Al", 0.1863, 0.939, 0.5632], ["O", 0.0777, 0.5961, 0.8274], ["B", 0.8047, 0.4915, 0.7259], ["O", 0.3227, 0.8112, 0.7984], ["O", 0.1355, 0.2894, 0.6646], ["Al", 0.5001, 0.6988, 0.6623], ["Al", 0.3202, 0.3494, 0.2983], ["O", 0.189, 0.4285, 0.4657], ["B", 0.2322, 0.8137, 0.6919], ["Al", 0.1343, 0.3904, 0.3878], ["O", 0.8977, 0.2773, 0.5916], ["O", 0.5613, 0.2777, 0.8166], ["O", 0.574, 0.8286, 0.7162], ["O", 0.1814, 0.7411, 0.6474], ["B", 0.0476, 0.783, 0.3062], ["O", 0.5754, 0.6473, 0.4998], ["O", 0.6912, 0.5036, 0.3271], ["O", 0.8185, 0.2268, 0.3022], ["O", 0.1961, 0.3443, 0.2525], ["O", 0.7871, 0.7678, 0.5716], ["Al", 0.5167, 0.8349, 0.3688], ["Al", 0.8906, 0.6722, 0.5554], ["O", 0.5415, 0.4232, 0.4279], ["Al", 0.9638, 0.7739, 0.7217], ["Al", 0.025, 0.5738, 0.6439], ["O", 0.6139, 0.075, 0.761], ["O", 0.226, 0.2116, 0.4627], ["Al", 0.5157, 0.3256, 0.7605], ["B", 0.8305, 0.4829, 0.4756], ["Al", 0.3617, 0.299, 0.4158], ["O", 0.8729, 0.8846, 0.8703], ["O", 0.8578, 0.1222, 0.7128], ["B", 0.8527, 0.9785, 0.8395], ["O", 0.1538, 0.4016, 0.8721], ["O", 0.7526, 0.5245, 0.5102], ["Al", 0.654, 0.2174, 0.3048], ["O", 0.0278, 0.8229, 0.5943], ["Al", 0.1397, 0.7732, 0.8008], ["Al", 0.5052, 0.0491, 0.7053], ["O", 0.9145, 0.76, 0.3049], ["Al", 0.2956, 0.704, 0.5695], ["O", 0.2069, 0.1659, 0.8426], ["O", 0.4522, 0.9275, 0.4145], ["O", 0.0901, 0.6924, 0.3182], ["Al", 0.0136, 0.3062, 0.2759], ["O", 0.2826, 0.3635, 0.3691], ["O", 0.3444, 0.0465, 0.2113], ["Al", 0.0909, 0.0494, 0.3239], ["O", 0.278, 0.8503, 0.546], ["B", 0.348, 0.1814, 0.6818], ["B", 0.6304, 0.9836, 0.4805], ["O", 0.5284, 0.0309, 0.8697], ["O", 0.411, 0.2976, 0.6468], ["O", 0.7181, 0.9838, 0.5745], ["B", 0.0889, 0.8155, 0.4785], ["O", 0.3435, 0.5942, 0.7951], ["B", 0.5845, 0.738, 0.4594], ["O", 0.8907, 0.8507, 0.6869], ["Al", 0.0911, 0.381, 0.616], ["O", 0.9545, 0.2544, 0.402], ["Al", 0.1545, 0.2811, 0.5057], ["O", 0.4733, 0.7481, 0.593], ["B", 0.6004, 0.4254, 0.2867], ["Al", 0.8711, 0.7369, 0.8501], ["Al", 0.2011, 0.6337, 0.3366], ["O", 0.9939, 0.1401, 0.3105], ["Al", 0.6801, 0.4272, 0.3871], ["O", 0.1455, 0.8209, 0.7297], ["Al", 0.9166, 0.8812, 0.621], ["O", 0.6151, 0.2021, 0.5517], ["O", 0.9076, 0.5403, 0.5909], ["O", 0.8307, 0.5736, 0.8689], ["O", 0.4885, 0.442, 0.276], ["O", 0.1814, 0.3111, 0.5723], ["Al", 0.8787, 0.2475, 0.4649], ["O", 0.4087, 0.3915, 0.7478], ["O", 0.831, 0.5014, 0.4238], ["O", 0.9333, 0.1212, 0.8462], ["O", 0.156, 0.5481, 0.5897], ["O", 0.8056, 0.2861, 0.8495], ["Al", 0.2994, 0.459, 0.7464], ["O", 0.302, 0.6764, 0.4919], ["O", 0.3588, 0.1328, 0.4095], ["Al", 0.8952, 0.1227, 0.5708], ["Al", 0.1085, 0.2515, 0.8351], ["O", 0.5134, 0.9497, 0.5122], ["Al", 0.3991, 0.7445, 0.7504], ["O", 0.0176, 0.4278, 0.6759], ["O", 0.3779, 0.7369, 0.3274], ["O", 0.6185, 0.3222, 0.2636], ["O", 0.5832, 0.6091, 0.646], ["O", 0.4582, 0.3598, 0.5328], ["Al", 0.719, 0.9891, 0.7453], ["O", 0.8415, 0.4441, 0.7668], ["Al", 0.8873, 0.4748, 0.8333], ["O", 0.6499, 0.3861, 0.6095], ["Al", 0.3463, 0.8577, 0.4752], ["O", 0.1911, 0.5798, 0.4071], ["O", 0.9966, 0.6927, 0.4979], ["O", 0.4368, 0.1657, 0.7177], ["Al", 0.3705, 0.8873, 0.8622], ["Al", 0.5866, 0.0403, 0.5771], ["O", 0.9963, 0.0579, 0.6012], ["H", 0.2246, 0.402, 0.2213], ["H", 0.4318, 0.1172, 0.1966], ["H", 0.8991, 0.354, 0.2092], ["H", 0.8385, 0.6667, 0.3146], ["H", 0.8602, 0.2385, 0.8555], ["H", 0.2017, 0.9824, 0.858], ["H", 0.3073, 0.2237, 0.8453], ["H", 0.3727, 0.7046, 0.9196]]}, "structure_after_r2scan": {"lattice_angstrom": [[11.0, 0.0, 0.0], [-5.5, 9.526, 0.0], [0.0, 0.0, 25.314]], "sites_fractional": [["Mo", 0.1631, 0.7241, 0.0477], ["S", 0.8303, 0.3908, 0.9863], ["S", 0.8294, 0.3908, 0.1097], ["Mo", 0.3298, 0.0583, 0.0478], ["S", 0.9962, 0.7249, 0.986], ["S", 0.997, 0.7242, 0.1096], ["Mo", 0.163, 0.2238, 0.0476], ["S", 0.8294, 0.8912, 0.9875], ["S", 0.8309, 0.891, 0.1107], ["Mo", 0.3286, 0.5569, 0.0484], ["S", 0.9952, 0.223, 0.9864], ["S", 0.9977, 0.2235, 0.1098], ["Mo", 0.4969, 0.892, 0.0482], ["S", 0.1606, 0.5551, 0.987], ["S", 0.1624, 0.5575, 0.1101], ["Mo", 0.497, 0.3918, 0.0481], ["S", 0.1625, 0.0573, 0.9859], ["S", 0.1637, 0.0581, 0.1097], ["Mo", 0.6642, 0.7241, 0.0491], ["S", 0.3302, 0.3914, 0.9863], ["S", 0.3291, 0.3903, 0.1099], ["Mo", 0.83, 0.0575, 0.0489], ["S", 0.498, 0.7242, 0.9878], ["S", 0.496, 0.7245, 0.1101], ["Mo", 0.6634, 0.2243, 0.0479], ["S", 0.3305, 0.8926, 0.9863], ["S", 0.3294, 0.8909, 0.1093], ["Mo", 0.8299, 0.5577, 0.0479], ["S", 0.497, 0.2254, 0.986], ["S", 0.4969, 0.2249, 0.1091], ["Mo", 0.9969, 0.8914, 0.0482], ["S", 0.6638, 0.5585, 0.9865], ["S", 0.6639, 0.5571, 0.1102], ["Mo", 0.996, 0.3897, 0.0485], ["S", 0.6647, 0.0579, 0.9867], ["S", 0.6628, 0.0582, 0.1103], ["Al", 0.631, 0.1601, 0.8257], ["O", 0.208, 0.8918, 0.857], ["Al", 0.3255, 0.0427, 0.2788], ["Al", 0.8464, 0.1095, 0.349], ["O", 0.4697, 0.0519, 0.316], ["Al", 0.7858, 0.3521, 0.5733], ["O", 0.6685, 0.4363, 0.7171], ["O", 0.378, 0.8654, 0.7045], ["Al", 0.4815, 0.0741, 0.3863], ["Al", 0.5872, 0.4502, 0.6565], ["O", 0.9668, 0.1742, 0.5052], ["O", 0.1996, 0.8433, 0.4438], ["O", 0.1087, 0.4332, 0.3233], ["O", 0.9096, 0.5937, 0.6932], ["O", 0.529, 0.6973, 0.4115], ["O", 0.5457, 0.0553, 0.6396], ["Al", 0.4861, 0.2482, 0.5782], ["O", 0.6482, 0.8613, 0.4826], ["O", 0.9725, 0.7589, 0.7911], ["Al", 0.6397, 0.7856, 0.5549], ["O", 0.7095, 0.1009, 0.4613], ["O", 0.3482, 0.5989, 0.7015], ["O", 0.9851, 0.3475, 0.2141], ["Al", 0.1867, 0.1795, 0.6217], ["O", 0.2736, 0.1616, 0.3059], ["O", 0.0662, 0.9926, 0.3896], ["O", 0.2154, 0.0841, 0.6758], ["O", 0.6859, 0.9628, 0.3574], ["B", 0.2313, 0.5593, 0.4557], ["Al", 0.0165, 0.2731, 0.7133], ["O", 0.1447, 0.9145, 0.2949], ["O", 0.7518, 0.9212, 0.8061], ["O", 0.2956, 0.106, 0.5786], ["O", 0.1073, 0.9345, 0.5002], ["O", 0.1327, 0.328, 0.7689], ["Al", 0.228, 0.5629, 0.8487], ["Al", 0.5794, 0.478, 0.4951], ["Al", 0.1847, 0.0283, 0.4386], ["O", 0.8661, 0.3788, 0.4983], ["O", 0.6372, 0.2401, 0.3754], ["O", 0.3292, 0.7175, 0.8909], ["Al", 0.1863, 0.9317, 0.564], ["O", 0.086, 0.5919, 0.8274], ["B", 0.8111, 0.4849, 0.726], ["O", 0.3297, 0.8106, 0.7983], ["O", 0.1374, 0.2803, 0.6647], ["Al", 0.5069, 0.6938, 0.6651], ["Al", 0.3187, 0.3377, 0.2984], ["O", 0.1897, 0.4184, 0.4643], ["B", 0.2414, 0.8074, 0.6916], ["Al", 0.1331, 0.3795, 0.3874], ["O", 0.8988, 0.2681, 0.5917], ["O", 0.5693, 0.2743, 0.8173], ["O", 0.5814, 0.8235, 0.7189], ["O", 0.1943, 0.7326, 0.6462], ["B", 0.0479, 0.7724, 0.3059], ["O", 0.5756, 0.6381, 0.5002], ["O", 0.6931, 0.4929, 0.3273], ["O", 0.8186, 0.2149, 0.3019], ["O", 0.1941, 0.3289, 0.2519], ["O", 0.7873, 0.7613, 0.5714], ["Al", 0.5183, 0.8224, 0.3689], ["Al", 0.8894, 0.6636, 0.5559], ["O", 0.5423, 0.4126, 0.4281], ["Al", 0.9679, 0.7668, 0.7213], ["Al", 0.0272, 0.5627, 0.6437], ["O", 0.6196, 0.0721, 0.761], ["O", 0.2279, 0.2026, 0.4628], ["Al", 0.5215, 0.3211, 0.7617], ["B", 0.8316, 0.4738, 0.476], ["Al", 0.3626, 0.2892, 0.4155], ["O", 0.883, 0.8786, 0.8695], ["O", 0.8652, 0.1161, 0.7152], ["B", 0.8608, 0.9742, 0.8409], ["O", 0.1617, 0.398, 0.8733], ["O", 0.7527, 0.5136, 0.5109], ["Al", 0.6536, 0.2042, 0.3054], ["O", 0.0285, 0.8141, 0.5956], ["Al", 0.1459, 0.768, 0.8003], ["Al", 0.5111, 0.0473, 0.7056], ["O", 0.9151, 0.7525, 0.3054], ["Al", 0.2918, 0.7069, 0.5848], ["O", 0.2195, 0.1658, 0.8418], ["O", 0.4622, 0.9186, 0.4184], ["O", 0.0874, 0.6789, 0.3167], ["Al", 0.0134, 0.2959, 0.2748], ["O", 0.2816, 0.3527, 0.3691], ["O", 0.3517, 0.0485, 0.2127], ["Al", 0.0925, 0.0385, 0.3246], ["O", 0.2723, 0.8363, 0.5482], ["B", 0.3503, 0.1748, 0.6828], ["B", 0.618, 0.9748, 0.4783], ["O", 0.5339, 0.0271, 0.8696], ["O", 0.4135, 0.2911, 0.6479], ["O", 0.7184, 0.9763, 0.5745], ["B", 0.0907, 0.8068, 0.479], ["O", 0.353, 0.5928, 0.7982], ["B", 0.5797, 0.7265, 0.4594], ["O", 0.8927, 0.843, 0.6873], ["Al", 0.0913, 0.37, 0.616], ["O", 0.9532, 0.2432, 0.4016], ["Al", 0.1561, 0.2737, 0.5052], ["O", 0.4738, 0.7434, 0.5974], ["B", 0.5992, 0.413, 0.2877], ["Al", 0.8817, 0.731, 0.8508], ["Al", 0.1993, 0.6217, 0.3361], ["O", 0.9942, 0.1275, 0.3107], ["Al", 0.6819, 0.4173, 0.3874], ["O", 0.1492, 0.8087, 0.7277], ["Al", 0.9162, 0.8729, 0.6211], ["O", 0.619, 0.1993, 0.5514], ["O", 0.9104, 0.5335, 0.5909], ["O", 0.8376, 0.5662, 0.8681], ["O", 0.488, 0.4313, 0.2774], ["O", 0.1815, 0.3016, 0.572], ["Al", 0.8782, 0.2374, 0.4645], ["O", 0.4201, 0.3934, 0.7487], ["O", 0.8323, 0.4935, 0.4241], ["O", 0.9444, 0.1166, 0.8473], ["O", 0.1552, 0.538, 0.5912], ["O", 0.814, 0.2797, 0.8486], ["Al", 0.3084, 0.4581, 0.7495], ["O", 0.3062, 0.6667, 0.4889], ["O", 0.3624, 0.1232, 0.411], ["Al", 0.8962, 0.1135, 0.5701], ["Al", 0.1181, 0.2488, 0.8365], ["O", 0.5093, 0.9483, 0.5142], ["Al", 0.4079, 0.7417, 0.7532], ["O", 0.0189, 0.4183, 0.6768], ["O", 0.3763, 0.7289, 0.3285], ["O", 0.6148, 0.3078, 0.2651], ["O", 0.588, 0.6032, 0.6478], ["O", 0.4604, 0.3537, 0.5343], ["Al", 0.7249, 0.9855, 0.7477], ["O", 0.8508, 0.4393, 0.7667], ["Al", 0.8956, 0.4682, 0.8333], ["O", 0.6535, 0.3796, 0.611], ["Al", 0.3444, 0.8425, 0.4784], ["O", 0.1851, 0.5664, 0.4059], ["O", 0.9946, 0.6856, 0.498], ["O", 0.4398, 0.1608, 0.7191], ["Al", 0.3737, 0.8866, 0.8629], ["Al", 0.591, 0.0381, 0.5769], ["O", 0.9978, 0.0492, 0.6008], ["H", 0.2215, 0.3725, 0.2176], ["H", 0.4341, 0.1288, 0.1989], ["H", 0.8998, 0.3486, 0.2078], ["H", 0.8386, 0.6585, 0.3142], ["H", 0.8676, 0.2317, 0.8559], ["H", 0.2037, 0.9794, 0.8572], ["H", 0.3184, 0.2227, 0.849], ["H", 0.3863, 0.7124, 0.9193]]}, "definitions": "The barrier for holes is the channel's valence edge less the insulator's, and that for electrons is the insulator's conduction edge less the channel's. By our own rule, the glass's valence edge passes over one filled level for every 20 anions, which in oxides usually puts it 0.2 to 0.7 eV under the highest, and with nitrogen can put it further. Its conduction edge passes over up to as many empty levels that are spread over fewer than ten atoms.", "run_times": ["r²SCAN and HSE06 on the channel in our DFT code, 2 runs (3 to 12 atoms): 8 to 30 s each on 16 vCPUs (AMD EPYC, Intel Xeon).", "melt, quench and vibrations of the glass with PET-MAD, 6 runs (125 atoms): 2,218 to 2,417 s each on 4 vCPUs (AMD EPYC).", "r²SCAN relaxation of the glass in our DFT code, 6 runs (125 atoms): 104 to 280 s each on 16 vCPUs (AMD EPYC).", "levels of the glass in our DFT code, once with HSE06 and twice with dielectric-dependent PBE0, 6 runs (125 atoms): 142 to 406 s each on 16 vCPUs (AMD EPYC, Intel Xeon).", "melt and quench of the film with PET-MAD, 16 runs (152 atoms): 932 to 2,640 s each on 4 vCPUs (AMD EPYC, Intel Xeon).", "relaxation of the sheet on the film with PET-MAD and D3, 16 runs (188 atoms): 267 to 714 s each on 4 vCPUs (AMD EPYC, Intel Xeon).", "r²SCAN+rVV10 relaxation of the stack in our DFT code, 16 runs (188 atoms): 43 to 129 s each on 16 vCPUs (AMD EPYC, Intel Xeon)."]}